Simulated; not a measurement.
{"formula": "Pd3AuO6", "space_group": "Cmmm", "property": "plasma frequency and Fermi velocity", "method": {"name": "r²SCAN", "program": "The DFT code and BoltzTraP2 26.3.1", "known_error": "In our tests on 28 metals, its plasma frequencies missed the measured ones by 13% in the median and were mostly too high, most of all in the magnets Fe and FeSn, at 1.7 and 2.6 times the measured."}, "notes": ["BoltzTraP2 interpolated the bands from 300 irreducible k-points. The sums over the Fermi surface are at 300 K, without spin–orbit coupling. The plasma frequency is Drude's, unscreened. All electrons are taken to have one mean free path λ, which isn't calculated. Correlations that make electrons heavier are left out."], "values": {"plasma_frequency_eV": 2.2, "rms_fermi_velocity_1e5_m_per_s": 3.05, "resistivity_times_mean_free_path_1e-16_ohm_m2": 32.6, "lowest_plasma_frequency_eV": 2.0, "highest_plasma_frequency_eV": 2.5, "resistivity_times_mean_free_path_along_best_axis_1e-16_ohm_m2": 26.7, "resistivity_times_mean_free_path_along_worst_axis_1e-16_ohm_m2": 37.6}, "structure": {"cell": {"a": 7.428, "b": 10.125, "c": 3.101}, "sites": [["Pd", "2a", 0, 0, 0], ["Pd", "4f", 0.25, 0.25, 0.5], ["Au", "2b", 0.5, 0, 0], ["O", "4j", 0, 0.3524, 0.5], ["O", "8p", 0.1956, 0.1306, 0]], "relaxed_in": "r²SCAN", "starting_structure": "a calculated one from the Open Quantum Materials Database"}, "ground_state": {"method": "r²SCAN", "program": "dft", "energy_above_hull_meV_per_atom": 38, "magnetic_order": "none"}, "notes_on_the_results": {"notes": ["The plasma frequency is 2.50 eV along c, 2.07 along b and 2.00 along a, with a root mean square of 2.20. On their own k-mesh, these sums have 0.23 states per eV and atom at the Fermi level.", "The resistivity times λ is 26.7 × 10⁻¹⁶ Ω m² along c, 35.8 along b and 37.6 along a, with a harmonic mean of 32.6."]}, "run_times": {"this_property": ["r²SCAN single point with band energies (10 atoms, 384 k-points, bands at 120 k-points): 20 s on 4 vCPUs (AMD EPYC).", "r²SCAN single point with band energies, 2 runs (10 atoms, 384 k-points): 10 s (bands at 320 k-points) and 12 s (bands at 300 k-points) on 16 vCPUs (AMD EPYC).", "BoltzTraP2, band interpolation and Boltzmann transport, 2 runs (10 atoms, 3 bands): 2 s (120 irreducible k-points) and 2 s (300 irreducible k-points) on 4 vCPUs (AMD EPYC).", "Together these used 7.5 vCPU-minutes."]}}